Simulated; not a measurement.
{"formula": "WO3", "space_group": "Pm-3m", "property": "core-level binding energy in X-ray photoemission", "of": {"line": "W 4f7/2"}, "method": {"name": "HSE06 without the valence electrons' spin–orbit coupling, with a core electron taken out of one atom in a supercell of 64 atoms, and the valence electrons relaxed (ΔSCF)", "program": "dft", "known_error": "In our tests without moments, this calculation in HSE06 put 15 measured lines of elements past Ti too low by 0.4 to 2.8 eV, so only differences between one element's crystals should be set against measurements."}, "notes": ["The hole leaves the supercell charged. The DFT code adds 0.28 eV for its periodic images, with the electrons' permittivity of 7.8 that it gives in r²SCAN.", "Counted from the valence band's top, an energy tells as much of that top as of the atom's charge, and a spectrum that is counted from the Fermi level would lie higher.", "The energies are the calculation's own, with no measured line to set their scale. In the supercell, the DFT code's search for a lower state of the electrons was off. Satellites, vibrations and surfaces are left out.", "The remaining notes are on the crystal's structure and ground state.", "With spin–orbit coupling a gap in r²SCAN is usually too narrow, so it needn't be nearer the real one than the gap without."], "caution": "The crystal's structure or ground state is in some doubt; see the notes after the results.", "structure": {"cell": {"a": 3.796}, "sites": [["W", "1a", 0, 0, 0], ["O", "3d", 0.5, 0, 0]], "relaxed_in": "r²SCAN", "starting_structure": "a calculated one from the Materials Project"}, "values": {"binding_energy_from_the_valence_band_top_eV": 32.79, "counted_from": "the valence band's top"}, "ground_state": {"method": "r²SCAN", "program": "dft", "energy_above_hull_meV_per_atom": 45, "magnetic_order": "none"}, "notes_on_the_results": {"notes": ["The same calculation in plain r²SCAN gives 33.70 eV. Part of that difference is the core's own, and alike in all of the element's crystals.", "The remaining notes are on the crystal's structure and ground state.", "The crystal lies 45 meV per atom above another structure of this formula, a measured one (COD 2106293) in space group P-1.", "At its size, the gap in r²SCAN is typically 20 to 40% too narrow, by our tests, and can be under half the real one."]}, "run_times": {"this_property": ["HSE06 single point (4 atoms, 128 k-points): 5 s on 16 vCPUs (AMD EPYC).", "r²SCAN DFPT permittivity and Born charges with their ground state (4 atoms, 9×9×9 k-mesh, further k-points of its own for the field's response): 17 s on 4 vCPUs (AMD EPYC).", "pydefect, image-charge correction: 2 s on 4 vCPUs (AMD EPYC).", "HSE06 ΔSCF core-level binding energy from a ground state and a spin-polarised core-hole run (64 atoms, 2×2×2 k-mesh): 9.1 min on 16 vCPUs (AMD EPYC).", "r²SCAN single point (4 atoms, 128 k-points): 4 s on 4 vCPUs (AMD EPYC).", "r²SCAN ΔSCF core-level binding energy from a ground state and a spin-polarised core-hole run (64 atoms, 2×2×2 k-mesh): 29 s on 16 vCPUs (AMD EPYC).", "Together these used 2.6 vCPU-hours."]}}